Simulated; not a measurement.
{"formula": "NpOF", "space_group": "Pmmn", "property": "effective masses", "method": {"name": "r²SCAN without spin–orbit coupling or phonons, as the bare bands' conductivity masses, averaged over each edge's carriers at 300 K", "program": "The DFT code and BoltzTraP2 26.3.1"}, "notes": ["A carrier's mass is the harmonic mean over directions.", "The distance to the next band is the least at one k-point, among the states within 0.1 eV of the edge.", "The moments are held in their order, which a real crystal may have lost at 300 K. Another order, even of nearly the same energy, can halve or double a heavy mass.", "Values are capped at 50 mₑ. A heavier mass is only rough, and the interpolation's noise can make it far too light.", "In reality an actinide's 5f bands are much changed by spin–orbit coupling and by correlation, which are left out, so the figures for any edge that is made of them are only a rough guide.", "Coordinates of k are in the reciprocal axes of the conventional cell.", "The remaining notes are on the crystal's structure and ground state.", "A partly filled 5f shell has several states in r²SCAN, and a calculation can end in one that is up to 0.1 eV per atom above the lowest, with another gap and another ranking of the magnetic orders. An order of the 5f electrons can distort a crystal far more here than it really does: in our tests it strained a cubic one by 3.5%.", "The ground state's moments on neptunium are the spins alone, without the orbital moments that spin–orbit coupling brings. The real moments on neptunium, and their order, may be quite different, or they may vanish.", "r²SCAN puts the filled 5f levels of neptunium too high and the empty ones too low, so the real gap may be much wider than r²SCAN's, as it was by 1.5 to 2 eV in our tests of three dioxides.", "With spin–orbit coupling a gap in r²SCAN is usually too narrow, so it needn't be nearer the real one than the gap without.", "r²SCAN can choose the wrong magnetic order, or give one to a crystal that really has none."], "caution": "Some of these results are doubtful; see the notes after them.", "values": {"electron_mass_mₑ": 4.0, "electron_masses_by_direction_mₑ": {"along b": 2.1, "along a": 5.8, "along c": 9.7}, "electron_density_of_states_mass_mₑ": 6.9, "effective_density_of_conduction_states_at_300_K_per_cm3": 4.5e+20, "conduction_bottom_at": "near k = (0.02, 0.37, 0.03)", "distance_to_the_next_conduction_band_of_its_spin_eV": 0.19, "hole_mass_mₑ": 23, "hole_masses_by_direction_mₑ": {"along b": 9.6, "along a": 49, "along c": "over 50"}, "hole_density_of_states_mass_mₑ": 24, "effective_density_of_valence_states_at_300_K_per_cm3": 3e+21, "valence_top_at": "Γ", "distance_to_the_next_valence_band_of_its_spin_eV": 0.0}, "structure": {"origin_choice": 2, "cell": {"a": 3.981, "b": 4.017, "c": 5.788}, "sites": [["Np", "2a", 0.25, 0.25, 0.2148], ["O", "2b", 0.25, 0.75, 0.9902], ["F", "2b", 0.25, 0.75, 0.4818]], "relaxed_in": "r²SCAN", "starting_structure": "a guess, made by putting other elements into another crystal's structure, and relaxing or resizing it with learned potentials"}, "ground_state": {"method": "r²SCAN", "program": "dft", "energy_above_hull_meV_per_atom": 0, "magnetic_order": "antiferromagnetic"}, "notes_on_the_results": {"notes": ["Holes, whose edge lies at Γ: 9.55 mₑ along b, 49.4 along a and 180 along c, with a harmonic mean of 23.0. Their density-of-states mass, with all bands and valleys, is 24.3 mₑ. At the edge's own wavevector, the next band of its spin lies 0.11 eV lower. Among the states within 0.1 eV of the edge, that vertical distance falls to zero.", "HSE06 puts the conduction bottom at Γ, so the electrons' masses may differ from these.", "The gap of these bands, 1.48 eV, is well under HSE06's, 2.74, so their edges may be other states than the real ones, or have other shapes.", "The remaining notes are on the crystal's structure and ground state.", "The crystal's relaxation began in space group P4/nmm with 6 atoms in the primitive cell, and didn't keep that symmetry.", "Against the structure on which the magnetic orders were first compared, the lowest one's relaxation shifts atoms by up to 0.11 Å."], "on_the_method": {"known_error": "We have no test on magnets or on bands as narrow as its electrons' and holes', whose masses depend strongly on the functional, and whose real carriers often hop as small polarons."}}, "run_times": {"this_property": ["r²SCAN single point with band energies, 3 runs (6 atoms, 392 k-points, spin-polarised): from 55 s (bands at 98 k-points) to 81 s (bands at 105 k-points) on 4 vCPUs, summing to 3.5 min.", "r²SCAN single point with band energies, 3 runs (6 atoms, 392 k-points, spin-polarised): from 42 s (bands at 283 k-points) to 60 s (bands at 320 k-points) on 16 vCPUs (Intel Xeon), summing to 2.5 min.", "BoltzTraP2, band interpolation and Boltzmann transport (6 atoms, 14 bands, 450 irreducible k-points): 13 s on 4 vCPUs (AMD EPYC).", "Together these used 54 vCPU-minutes."]}}